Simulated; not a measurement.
{"formula": "Sr2MgCu4Sn3", "space_group": "P-4m2", "property": "optical response and colour of a metal", "method": {"name": "r²SCAN", "program": "dft", "known_error": "In our tests on 21 metals, its reflectance near 633 nm missed the measured one by 4 percentage points in the median, but by 19 to 28 in copper, TiN and AuAl₂, and in an earlier test by 38 in VN."}, "notes": ["The spectrum is that of independent particles, without local fields or spin–orbit coupling. The free electrons' damping isn't calculated, but taken as 0.1 eV. The transitions between bands are smeared by 0.1 eV, and their lifetimes, which would smooth peaks and dips, are left out.", "A reflectance is a flat surface's at normal incidence, and the colour is that of its mirror reflection in daylight. They and ε are means over polarisations. The film is free-standing and has that mean ε, and the sunlight is AM1.5G. The sphere is far smaller than the wavelength, and a value for a range is a mean over photon energy. The dip is the lowest clear local minimum from 390 to 750 nm, and its place is only rough.", "r²SCAN puts the filled d bands of Cu too high, so any transitions from them begin too low, in a true metal by some tenths of an eV.", "The lowest plasmon is taken as the first energy at which ε₁ rises through zero with an ε₂ under 2, or under 5 if that zero is sharp. The strongest peak of energy loss can lie far higher. Over 8 eV ε₁ often grazes zero, so the plasmon can be many eV wide, and another zero could have counted. Its energy hasn't been tested against measurement."], "structure": {"cell": {"a": 4.512, "c": 10.721}, "sites": [["Sr", "2g", 0, 0.5, 0.2624], ["Mg", "1a", 0, 0, 0], ["Cu", "1c", 0.5, 0.5, 0.5], ["Cu", "1d", 0, 0, 0.5], ["Cu", "2g", 0, 0.5, 0.8678], ["Sn", "1b", 0.5, 0.5, 0], ["Sn", "2g", 0, 0.5, 0.6263]], "relaxed_in": "r²SCAN", "starting_structure": "a calculated one from the Alexandria database"}, "values": {"unscreened_plasma_energy_of_free_electrons_eV": 4.58, "least_unscreened_plasma_energy_over_polarisations_eV": 4.3, "polarisation_of_plasmon_and_onset": "none, as they are those of the mean ε", "lowest_plasmon_eV": 12.37, "interband_onset_eV": null, "reflectance_percent": {"450 nm": 46, "550 nm": 52, "633 nm": 57, "650 nm": 58}, "permittivity_at_633_nm": {"ε1": -3.7, "ε2": 11}, "dip_in_reflectance": {"wavelength_nm": 400, "reflectance_percent": 40}, "interband_ε2": {"0.5 eV": 58, "0.75 eV": 34, "1 eV": 24, "1.25 eV": 18, "1.5 eV": 16, "2 eV": 11, "3 eV": 8.8, "5 eV": 5.3}, "plasmonic_quality_−ε1/ε2_at_633_nm": 0.33, "colour_CIELAB": {"L*": 78, "a*": 1, "b*": 6, "C*": 6}, "sunlight_absorbed_by_an_opaque_piece_percent": 40, "daylight_through_a_10_nm_film_percent": 37, "width_of_hyperbolic_range_eV": 0.0, "absorption_of_a_small_sphere_in_water_um2_per_um3": {"400 to 700 nm": 23, "700 to 1350 nm": 7.0}, "mean_interband_ε2_from_800_to_2500_nm": 27}, "ground_state": {"method": "r²SCAN", "program": "dft", "energy_above_hull_meV_per_atom": 56, "magnetic_order": "none"}, "notes_on_the_results": {"notes": ["The free electrons' plasma energy is 4.58 eV (4.7 across c and 4.3 along c). The mean ε₁ first rises through zero at 2.29 eV, but with an ε₂ of 11 that is too damped to count as a plasmon. The lowest zero that is sharp, or has little loss, is the plasmon at 12.37 eV. By axis, the lowest plasmons are: none under 8 eV (a zero at 1.87 eV is too damped) across c and 2.72 eV along c.", "Up to 8 eV, the mean ε₂ of the transitions between bands has local peaks of 14 at 2.5 eV and 11 at 3.4 eV. It is already over 1 at 0.3 eV, the lowest energy that is looked at, so no onset is given. A clear window, in which it stays under 1 just above the plasmon, is looked for only where the plasmon lies under 5 eV.", "At 633 nm, by axis, ε is 0.75 + 13i across c and −13 + 6.9i along c. Depending on the polarisation, it reflects 46% across c and 78% along c, a contrast of 32 points.", "The absorption of a small sphere of it in water has no strong, clear peak between 0.5 and 5 eV, but rises to 97 μm² per μm³ by 5 eV. The sphere's plasmon needs ε₁ near −3.5 and a small ε₂.", "From 2.73 eV to 3.59 eV, ε₁ is negative for one polarisation and positive for another, and that is the widest of several such stretches. But to count as hyperbolic it has to be larger in size than ε₂ in both, and no such range is 0.05 eV wide. Within that stretch it comes nearest at 2.86 eV, where ε is −3.6 + 11i across c and 1.7 + 5.2i along c."]}, "run_times": {"this_property": ["r²SCAN single point with independent-particle optics (10 atoms, 294 k-points, 147-point k-mesh for the optics, 149 bands, k·p interpolation between the k-points): 2.1 min on 4 vCPUs (AMD EPYC)."]}}